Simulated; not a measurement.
{"formula": "ZrTaC2", "space_group": "R-3m", "property": "relaxed structure and formation energy", "method": {"name": "r²SCAN", "program": "dft", "known_error": "On alloys and other crystals with few anions or none in our tests, it missed measured formation enthalpies by 0.05 eV per atom and volumes by 1.5% on average. Its competing phases and elements may have used any of our builds. Put on one zero, their energies agreed within 0.13 meV per atom in nine of ten, but about one magnetic run in fifty ended in another state."}, "notes": ["A learned potential took the relaxation's first steps, and DFT finished it. No distortion of lower symmetry was looked for, except any that an order of spins or orbitals brings, so the crystal may be unstable against one.", "The values with spin–orbit coupling rest on a further run, with no atom moved. All the others leave it out.", "The hull is built from a list of measured and predicted phases of these elements, in the same method. Most of those were relaxed by a learned potential and then loosely by DFT, which in a few left the potential's cell as it was.", "In our tests the cohesive energies of 22 transition metals missed by 0.4 eV per atom on average, and a compound carries its elements' errors in proportion.", "The states at the Fermi level are averaged over about 0.1 eV.", "The formation energy is relative to ω-Zr (lower in r²SCAN than its usual form), bcc Ta and graphite.", "Our list of phases has no other structure of this formula, so none was compared.", "The relaxed crystal is itself among the listed phases, one from the Materials Project."], "values": {"formation_energy_eV_per_atom": -0.897, "energy_above_hull_meV_per_atom": 0, "cohesive_energy_eV_per_atom": 8.12, "band_gap_eV": 0.0, "states_at_fermi_level_per_eV_per_atom": 0.27, "unenhanced_sommerfeld_coefficient_mJ_per_K2_per_mol_of_atoms": 0.65, "density_g_per_cm3": 10.26, "volume_Å3_per_atom": 11.98, "magnetic_order": "none", "formation_energy_with_spin_orbit_eV_per_atom": -0.893, "band_gap_with_spin_orbit_eV": 0.0, "states_at_fermi_level_with_spin_orbit_per_eV_per_atom": 0.27, "dimensions_of_bonding": 3, "is_polar": false, "nearest_neighbours_Å": {"Ta–C": 2.25, "Zr–C": 2.33}, "neighbours": {"Zr": "6 C at 2.33 Å, 6 Zr at 3.23 Å and 6 Ta at 3.24 Å [ZrC₆ octahedron]", "Ta": "6 C at 2.25 Å, 6 Ta at 3.23 Å and 6 Zr at 3.24 Å [TaC₆ octahedron]", "C": "3 Ta at 2.25 Å and 3 Zr at 2.33 Å"}, "lowest_mixture_of_other_formulas": [{"formula": "Zr2TaC3", "space_group": "C2/m", "share_of_atoms": 0.667, "formation_energy_eV_per_atom": -0.94, "structure_is_from": "our own calculations"}, {"formula": "ZrTa5C6", "space_group": "C2/m", "share_of_atoms": 0.333, "formation_energy_eV_per_atom": -0.756, "structure_is_from": "Alexandria"}], "energy_above_that_mixture_meV_per_atom": -18}, "structure": {"cell": {"a": 3.23, "c": 15.917}, "sites": [["Zr", "3a", 0, 0, 0], ["Ta", "3b", 0, 0, 0.5], ["C", "6c", 0, 0, 0.2452]], "relaxed_in": "r²SCAN", "before_relaxation": {"source": "a calculated one from the Materials Project", "space_group": "R-3m", "cell": {"a": 3.233, "c": 15.919}, "sites": [["Zr", "3a", 0, 0, 0], ["Ta", "3b", 0, 0, 0.5], ["C", "6c", 0, 0, 0.2453]]}}, "notes_on_the_results": {"notes": ["Through its 6 C, Zr shares edges with 6 Zr and 6 Ta, and corners with 6 Ta. Through its 6 C, Ta shares edges with 6 Zr and 6 Ta, and corners with 6 Zr.", "No lower state came from starting with parallel spins."]}, "run_times": {"relaxation_and_ground_state": ["The learned potential PET-MAD, first guess at the structure, which DFT may not use (4 atoms): 16 s on 4 vCPUs (AMD EPYC).", "r²SCAN single point, 4 runs (4 atoms): from 6 s (196 k-points, spin-polarised) to 12 s (864 k-points, spin-polarised, light settings) on 4 vCPUs, summing to 34 s.", "r²SCAN relaxation (4 atoms, 864 k-points, 6 steps): 8 s on 4 vCPUs (Intel Xeon).", "r²SCAN relaxation (4 atoms, 5,324 k-points, 5 steps): 8 s on 16 vCPUs (Intel Xeon).", "r²SCAN single point with band energies (4 atoms, 864 k-points, bands at 396 k-points): 8 s on 4 vCPUs (AMD EPYC).", "r²SCAN single point with density of states (4 atoms, 2,916 k-points): 12 s on 4 vCPUs (AMD EPYC).", "r²SCAN+SOC single point with density of states (4 atoms, 2,916 k-points): 10 s on 16 vCPUs (AMD EPYC).", "Together these used 10 vCPU-minutes."]}}